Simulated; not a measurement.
{"material": "amorphous SiO₂/largely crystalline HfO₂ with an oxide layer of 50% Ge and 50% V, at 3.6×10¹⁴ cations/cm²", "family": "thinner and thicker dipole layers between amorphous silica and largely crystalline hafnia", "design": {"dopant": "V", "codopant": "Ge", "share": 50, "cations": 4}, "added_cations_1e14_per_cm2": {"Ge": 1.81, "V": 1.81}, "method": "Learned potentials made this structure. NEP89 quenched the two films, and PET-MAD relaxed them, and then, with every mass set to 25 u, melted the middle of the stack at 5000 K, held it at 3200 K for 4.5 ps, cooled it to 1400 K in 9 ps and then to 100 K, and relaxed it. r²SCAN at 500 eV (PAW, Γ point, dipole correction) then relaxed it for up to 12 steps, towards 0.12 eV/Å. Atoms tagged 0 stayed where the potentials put them, and those tagged 2 moved as one body. The undoped stacks' and crystalline oxides' values were calculated beforehand in the DFT code, with the same PAW files. A threshold shift is the vacuum step of a blank, which is the same stack with a layer of HfO₂, less this stack's. The blank's layer has as many cations as this one. What HSE06 adds to the blank is taken from a blank with eight. No cell was tested for whether bonds still join the silica to the hafnia.", "check_against_measurements": "At this dose the method failed its check. With La, Al and Y, mean shifts from the blank were 0.165 V off, where predicting no shift gives 0.166, though the three came out in the measured order. From the stack with no layer, which wasn't the check's zero, they were 0.05 V off. The measured values were interpolated or scaled from other doses, and the other elements and quantities are unchecked at this one. No measured shift was compared for Ge. No measured shift was compared for V.", "limits": "There is no silicon channel, gate metal or fixed charge, and the layer was put at the interface by hand. The potentials have no explicit long-range electrostatics. PET-MAD's energies favour large dipoles more than r²SCAN's do, so it probably exaggerates differences between layers. The slab's free faces can set its gap. The melt's height is fixed by an assumed volume for each oxide, which the added thickness mostly repeats.", "note": "This is one small glass. Its step scatters from glass to glass by 0.6 to 1.2 V, depending on the layer, so only the mean of many is a prediction. A state's shares are as the DFT code divides it among the atoms, and another division would give other shares.", "zero_of_the_shifts": "The blank only adds HfO₂ to HfO₂, which should shift nothing, yet its vacuum step lies 0.21 ± 0.05 V from that of the stack with no layer, for an unknown cause. So the zero of these shifts is unsure by about that much, and those from the blank were mostly more negative than the measured ones. This layer's mean shift is negative from the blank and positive from the stack with no layer, so the calculation doesn't show which way it moves a threshold.", "threshold_shift_of_all_cells_V": {"mean": -0.14, "standard_error": 0.072, "cells": 121, "mean_from_the_stack_with_no_layer": 0.063}, "r2SCAN": {"vacuum_step_hafnia_less_silica_eV": -1.252, "slab_gap_eV": 2.772, "highest_filled_state_shares": {"O": 0.94, "Si": 0.0, "Hf": 0.03, "Ge": 0.02, "V": 0.01}, "lowest_empty_state_shares": {"O": 0.31, "Si": 0.01, "Hf": 0.02, "Ge": 0.0, "V": 0.66}, "threshold_shift_V": 0.252, "largest_force_left_eV_per_angstrom": 0.072, "dopants": {"Ge": {"effective_coordination_number": 4.27, "oxygen_bond_angstrom": 1.793, "share_of_its_oxygens_on_Si": 0.56, "share_of_its_oxygens_on_Hf": 0.44}, "V": {"effective_coordination_number": 3.74, "oxygen_bond_angstrom": 1.698, "share_of_its_oxygens_on_Si": 0.38, "share_of_its_oxygens_on_Hf": 0.75}}, "Si_O_Si_bridges": 44, "oxygens_on_one_Si": 8, "O_O_bonds": 0}, "structure_from_the_learned_potentials": {"cell_angstrom": [10.5, 10.5, 28.0], "elements": "O O Si O O O O Si Si O O Si O O O Si O O Si Si Si O O Si O O O Si O O Si Si O O O O O Si Si O O O Si Si O O Si O O Si O O O O O O O O O Si O Si Si O O O O Si Si O O Si O Hf O Hf O Hf Hf O O Hf Hf O O O O Hf O O O O O O O Hf O Hf O Hf O Hf O O Hf O O Hf O O O Hf O Hf O O O O O Hf O O O Hf O O O O Hf Hf O Hf Hf Hf O O O Hf O O O O O Hf O O O O O Ge Ge V O O O V O", "tags": "0111010001010011100100100000110011000100101011101110101000011010111101111122111211212222112221121111121221112222222211111211121212211212222112221111111111111", "positions_angstrom": [[2.293, 9.936, 7.344], [7.79, 0.64, 10.308], [5.156, 7.775, 12.03], [2.396, 5.307, 10.946], [10.026, 10.475, 7.549], [9.92, 5.236, 12.029], [7.614, 9.796, 6.24], [3.198, 8.731, 6.75], [0.568, 2.601, 8.817], [4.408, 1.177, 13.062], [9.346, 1.275, 5.452], [4.169, 0.091, 11.875], [1.461, 1.271, 8.825], [9.196, 4.045, 5.584], [6.212, 3.198, 12.282], [6.547, 6.252, 9.928], [9.743, 6.648, 14.211], [6.15, 9.936, 8.396], [1.002, 10.329, 8.244], [7.479, 3.029, 13.276], [3.392, 6.002, 7.626], [3.493, 7.612, 7.903], [8.288, 4.325, 13.814], [0.441, 7.893, 5.95], [5.853, 1.203, 6.434], [0.282, 7.858, 7.591], [1.754, 5.787, 7.692], [6.083, 5.442, 6.892], [8.118, 6.045, 10.208], [5.068, 0.422, 10.585], [0.398, 6.431, 8.401], [9.341, 2.633, 6.373], [5.711, 5.104, 10.67], [3.945, 3.224, 10.704], [2.081, 8.043, 5.678], [0.166, 2.857, 7.275], [4.703, 9.292, 6.268], [2.955, 4.226, 9.878], [6.062, 10.117, 6.78], [10.09, 9.16, 5.368], [4.121, 4.784, 12.783], [6.029, 2.026, 8.895], [2.982, 5.888, 12.334], [9.2, 10.286, 6.144], [0.958, 9.468, 9.67], [1.541, 3.715, 9.354], [1.066, 9.925, 11.244], [9.614, 5.577, 7.806], [10.306, 0.462, 11.47], [5.014, 4.036, 11.644], [9.771, 2.42, 9.849], [6.267, 6.156, 8.334], [3.67, 7.237, 11.778], [4.55, 5.86, 6.425], [2.593, 10.498, 11.506], [10.116, 6.56, 5.438], [7.469, 5.895, 6.118], [5.995, 3.833, 6.895], [8.076, 2.392, 7.353], [6.312, 0.582, 9.588], [4.93, 9.294, 12.486], [9.087, 5.544, 6.229], [9.086, 1.428, 10.977], [3.85, 4.76, 8.596], [9.077, 7.776, 11.914], [1.956, 6.25, 13.514], [6.064, 7.624, 10.687], [9.44, 6.444, 11.04], [6.465, 2.39, 7.377], [8.516, 2.135, 12.371], [0.161, 6.624, 9.966], [9.695, 5.132, 13.643], [6.697, 4.441, 18.904], [8.394, 0.612, 18.491], [4.85, 0.407, 20.622], [8.342, 1.669, 22.201], [8.435, 4.518, 17.007], [1.34, 5.935, 18.519], [2.92, 3.4, 16.992], [6.588, 2.82, 22.63], [3.7, 8.169, 15.147], [6.731, 8.439, 17.343], [10.088, 4.254, 21.099], [10.121, 1.809, 18.91], [4.849, 5.656, 20.617], [10.094, 0.378, 22.575], [1.338, 0.412, 20.618], [4.844, 6.916, 22.198], [6.364, 8.688, 15.262], [5.456, 6.645, 16.506], [10.097, 8.069, 22.628], [8.345, 8.385, 20.815], [4.846, 8.383, 20.81], [6.698, 9.751, 19.002], [10.06, 4.556, 19.025], [4.842, 1.669, 22.201], [6.438, 1.689, 18.34], [4.928, 5.635, 18.402], [8.299, 9.766, 17.005], [6.853, 3.236, 17.126], [1.233, 2.077, 16.952], [1.339, 1.669, 22.2], [9.919, 9.096, 14.85], [1.338, 3.136, 20.809], [1.341, 6.92, 22.195], [2.966, 9.756, 18.976], [3.157, 6.952, 18.329], [10.092, 3.19, 17.454], [6.598, 0.378, 22.573], [4.841, 3.13, 20.806], [3.091, 5.627, 22.56], [10.094, 9.506, 21.102], [8.337, 5.662, 20.618], [3.09, 4.25, 21.096], [8.339, 3.135, 20.811], [1.333, 5.66, 20.615], [3.698, 2.565, 15.25], [3.091, 4.486, 18.896], [8.36, 7.256, 16.906], [9.974, 8.569, 16.85], [4.975, 3.994, 17.137], [3.092, 8.067, 22.626], [3.345, 1.683, 18.201], [4.824, 0.398, 18.528], [10.23, 7.103, 18.504], [6.592, 5.627, 22.574], [1.121, 4.571, 17.086], [6.592, 8.068, 22.632], [2.944, 8.475, 17.047], [6.597, 9.502, 21.104], [8.35, 0.411, 20.62], [1.353, 0.612, 18.445], [8.409, 5.936, 18.478], [6.59, 4.254, 21.101], [1.343, 9.674, 16.952], [10.089, 2.82, 22.628], [3.092, 0.377, 22.569], [8.343, 6.916, 22.202], [3.09, 2.818, 22.626], [8.519, 1.992, 16.938], [10.097, 9.798, 18.816], [1.344, 8.386, 20.804], [10.088, 5.628, 22.57], [3.095, 9.502, 21.101], [6.562, 6.956, 18.759], [1.279, 7.077, 16.323], [0.914, 8.791, 12.412], [0.332, 4.458, 14.614], [5.719, 6.968, 13.35], [1.592, 5.664, 15.179], [10.043, 8.204, 13.377], [5.261, 7.499, 14.992], [5.228, 0.608, 15.799], [6.669, 2.572, 14.684], [3.104, 5.04, 15.714], [4.972, 1.7, 14.645], [4.793, 9.218, 17.392]]}, "structure_after_r2SCAN": {"cell_angstrom": [10.5, 10.5, 28.0], "elements": "O O Si O O O O Si Si O O Si O O O Si O O Si Si Si O O Si O O O Si O O Si Si O O O O O Si Si O O O Si Si O O Si O O Si O O O O O O O O O Si O Si Si O O O O Si Si O O Si O Hf O Hf O Hf Hf O O Hf Hf O O O O Hf O O O O O O O Hf O Hf O Hf O Hf O O Hf O O Hf O O O Hf O Hf O O O O O Hf O O O Hf O O O O Hf Hf O Hf Hf Hf O O O Hf O O O O O Hf O O O O O Ge Ge V O O O V O", "tags": "0111010001010011100100100000110011000100101011101110101000011010111101111122111211212222112221121111121221112222222211111211121212211212222112221111111111111", "positions_angstrom": [[2.293, 9.936, 7.344], [7.831, 0.605, 10.264], [5.272, 7.739, 11.868], [2.408, 5.283, 10.922], [10.026, 10.475, 7.549], [10.025, 5.203, 11.959], [7.614, 9.796, 6.24], [3.198, 8.731, 6.75], [0.568, 2.601, 8.817], [4.543, 1.027, 13.084], [9.346, 1.275, 5.452], [4.228, 0.026, 11.842], [1.461, 1.271, 8.825], [9.196, 4.045, 5.584], [6.252, 3.186, 12.292], [6.639, 6.228, 9.89], [9.882, 6.61, 14.146], [6.15, 9.936, 8.396], [1.002, 10.329, 8.244], [7.598, 3.03, 13.188], [3.392, 6.002, 7.626], [3.493, 7.612, 7.903], [8.424, 4.306, 13.729], [0.441, 7.893, 5.95], [5.853, 1.203, 6.434], [0.282, 7.858, 7.591], [1.754, 5.787, 7.692], [6.083, 5.442, 6.892], [8.198, 5.988, 10.172], [5.111, 0.44, 10.579], [0.398, 6.431, 8.401], [9.341, 2.633, 6.373], [5.81, 5.092, 10.652], [3.998, 3.224, 10.688], [2.081, 8.043, 5.678], [0.166, 2.857, 7.275], [4.703, 9.292, 6.268], [2.973, 4.201, 9.87], [6.062, 10.117, 6.78], [10.09, 9.16, 5.368], [4.194, 4.816, 12.727], [6.029, 2.026, 8.895], [3.067, 5.907, 12.246], [9.2, 10.286, 6.144], [1.011, 9.442, 9.63], [1.559, 3.696, 9.35], [1.14, 9.898, 11.189], [9.614, 5.577, 7.806], [10.359, 0.414, 11.421], [5.077, 4.041, 11.61], [9.778, 2.41, 9.831], [6.267, 6.156, 8.334], [3.794, 7.192, 11.605], [4.55, 5.86, 6.425], [2.653, 10.5, 11.487], [10.116, 6.56, 5.438], [7.469, 5.895, 6.118], [5.995, 3.833, 6.895], [8.076, 2.392, 7.353], [6.341, 0.58, 9.571], [5.012, 9.223, 12.387], [9.087, 5.544, 6.229], [9.135, 1.372, 10.927], [3.85, 4.76, 8.596], [9.134, 7.738, 11.887], [2.052, 6.319, 13.411], [6.184, 7.649, 10.541], [9.503, 6.417, 11.01], [6.465, 2.39, 7.377], [8.581, 2.096, 12.303], [0.22, 6.643, 9.957], [9.849, 5.098, 13.572], [7.043, 4.489, 18.592], [8.726, 0.659, 18.172], [5.209, 0.429, 20.287], [8.701, 1.691, 21.866], [8.75, 4.547, 16.693], [1.664, 6.0, 18.239], [3.25, 3.471, 16.753], [6.947, 2.842, 22.295], [3.989, 8.163, 14.897], [7.09, 8.47, 17.029], [10.447, 4.276, 20.764], [10.467, 1.84, 18.542], [5.208, 5.679, 20.281], [10.454, 0.4, 22.24], [1.698, 0.434, 20.282], [5.203, 6.938, 21.863], [6.66, 8.751, 14.96], [5.831, 6.636, 16.198], [10.457, 8.092, 22.293], [8.704, 8.407, 20.48], [5.206, 8.406, 20.474], [7.032, 9.789, 18.666], [10.416, 4.566, 18.684], [5.202, 1.691, 21.866], [6.821, 1.744, 18.123], [5.274, 5.686, 18.094], [8.637, 9.806, 16.714], [7.177, 3.251, 16.852], [1.599, 2.151, 16.623], [1.699, 1.691, 21.865], [10.192, 9.113, 14.674], [1.698, 3.158, 20.473], [1.7, 6.942, 21.86], [3.326, 9.796, 18.635], [3.501, 6.993, 18.063], [10.416, 3.219, 17.083], [6.958, 0.4, 22.238], [5.201, 3.153, 20.471], [3.45, 5.649, 22.225], [10.454, 9.528, 20.766], [8.697, 5.684, 20.282], [3.45, 4.272, 20.761], [8.698, 3.157, 20.475], [1.692, 5.682, 20.28], [3.923, 2.72, 14.91], [3.407, 4.533, 18.585], [8.718, 7.293, 16.642], [10.329, 8.611, 16.662], [5.302, 4.008, 16.86], [3.451, 8.089, 22.291], [3.644, 1.747, 17.984], [5.172, 0.443, 18.159], [10.545, 7.137, 18.293], [6.952, 5.649, 22.239], [1.432, 4.652, 16.769], [6.951, 8.091, 22.296], [3.269, 8.521, 16.795], [6.957, 9.524, 20.769], [8.709, 0.433, 20.284], [1.72, 0.686, 18.124], [8.738, 5.952, 18.17], [6.95, 4.276, 20.765], [1.69, 9.752, 16.654], [10.449, 2.843, 22.293], [3.451, 0.4, 22.233], [8.703, 6.939, 21.867], [3.45, 2.84, 22.291], [8.842, 2.021, 16.601], [10.446, 9.822, 18.521], [1.703, 8.408, 20.469], [10.448, 5.65, 22.235], [3.454, 9.524, 20.766], [6.892, 6.991, 18.453], [1.563, 7.132, 16.145], [1.037, 8.691, 12.261], [0.53, 4.414, 14.472], [5.935, 6.911, 13.12], [1.817, 5.652, 15.059], [10.201, 8.137, 13.277], [5.558, 7.53, 14.739], [5.34, 0.845, 15.929], [6.867, 2.528, 14.609], [3.419, 5.138, 15.499], [5.158, 1.723, 14.551], [5.14, 9.187, 17.105]]}, "run_times": ["melt and quench of 2 cells with the learned potential PET-MAD, 64 runs (157 atoms): 1,964 to 4,456 s each on 4 vCPUs (AMD EPYC, Intel Xeon).", "r²SCAN relaxation, 128 runs (157 atoms): 90 to 927 s each on 16 vCPUs (AMD EPYC, Intel Xeon).", "HSE06 single point, 4 runs (157 atoms): 409 to 701 s each on 16 vCPUs (AMD EPYC)."]}